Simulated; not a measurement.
{"formula": "Cs2PbMgI6", "space_group": "Fm-3m", "property": "band gap", "method": {"name": "HSE06, without phonons or spin–orbit coupling, but for the values that name the coupling", "program": "dft", "known_error": "In our tests on ten halides of Tl or Pb, HSE06 without spin–orbit coupling missed the measured gap by 0.3 eV on average, either way."}, "notes": ["The change that spin–orbit coupling makes to the gap is from HSE06 made self-consistent with it.", "In our tests on five halides of Tl or Pb, HSE06's gap with the coupling was 0.4 to 1.0 eV narrower than the measured one."], "structure": {"cell": {"a": 12.076}, "sites": [["Cs", "8c", 0.25, 0.25, 0.25], ["Pb", "4a", 0, 0, 0], ["Mg", "4b", 0.5, 0.5, 0.5], ["I", "24e", 0.2604, 0, 0]], "relaxed_in": "r²SCAN+rVV10", "starting_structure": "a calculated one from the Alexandria database"}, "values": {"band_gap_eV": 2.8, "gap_type": "indirect", "valence_top_at": "X", "conduction_bottom_at": "L", "least_direct_gap_eV": 3.21, "least_direct_gap_at": "L", "band_gap_with_spin_orbit_eV": 2.37, "least_direct_gap_with_spin_orbit_eV": 2.7}, "ground_state": {"method": "r²SCAN+rVV10", "program": "dft", "energy_above_hull_meV_per_atom": 49, "band_gap_eV": 2.5, "band_gap_with_spin_orbit_eV": 2.07, "magnetic_order": "none"}, "run_times": {"this_property": ["HSE06 single point with band energies (10 atoms, 3×3×3 k-mesh, bands at 3 k-points): 32 s on 16 vCPUs (Intel Xeon).", "HSE06 single point (10 atoms, 2×2×2 k-mesh): 9 s on 16 vCPUs (Intel Xeon).", "HSE06+SOC single point (10 atoms, 2×2×2 k-mesh): 59 s on 16 vCPUs (Intel Xeon).", "Together these used 27 vCPU-minutes."]}}